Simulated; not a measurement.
{"formula": "Ba7ZnBi2O2", "space_group": "I4/mmm", "property": "plasma frequency and Fermi velocity", "method": {"name": "r²SCAN+rVV10", "program": "The DFT code and BoltzTraP2 26.3.1", "known_error": "In our tests on 28 metals, its plasma frequencies missed the measured ones by 13% in the median and were mostly too high, most of all in the magnets Fe and FeSn, at 1.7 and 2.6 times the measured."}, "notes": ["BoltzTraP2 interpolated the bands from 335 irreducible k-points. The sums over the Fermi surface are at 300 K, without spin–orbit coupling. The plasma frequency is Drude's, unscreened. All electrons are taken to have one mean free path λ, which isn't calculated. Correlations that make electrons heavier are left out.", "These are the figures of the magnetic order that is given, and can change much with that order.", "The remaining notes are on the crystal's structure and ground state.", "r²SCAN+rVV10 can give a metal moments that are too large, or that the real one lacks, and can choose the wrong order."], "caution": "Some of these results are doubtful; see the notes after them.", "values": {"plasma_frequency_eV": 0.83, "rms_fermi_velocity_1e5_m_per_s": 2.38, "resistivity_times_mean_free_path_1e-16_ohm_m2": 190, "lowest_plasma_frequency_eV": 0.71, "highest_plasma_frequency_eV": 0.89, "resistivity_times_mean_free_path_along_best_axis_1e-16_ohm_m2": 179, "resistivity_times_mean_free_path_along_worst_axis_1e-16_ohm_m2": 218, "spin_polarisation_of_current_percent": -79}, "structure": {"cell": {"a": 5.374, "c": 28.839}, "sites": [["Ba", "2a", 0, 0, 0], ["Ba", "4e", 0, 0, 0.1983], ["Ba", "8g", 0, 0.5, 0.0939], ["Zn", "2b", 0, 0, 0.5], ["Bi", "4e", 0, 0, 0.3215], ["O", "4e", 0, 0, 0.096]], "relaxed_in": "r²SCAN+rVV10", "starting_structure": "a calculated one from the Alexandria database"}, "ground_state": {"method": "r²SCAN+rVV10", "program": "dft", "energy_above_hull_meV_per_atom": 37, "magnetic_order": "ferromagnetic", "kind_of_order_is_decided_in_this_method": false}, "notes_on_the_results": {"notes": ["The plasma frequency is 0.89 eV in the ab plane and 0.71 along c, with a root mean square of 0.83.", "The resistivity times λ is 179 × 10⁻¹⁶ Ω m² in the ab plane and 218 along c, with a harmonic mean of 190.", "The mean plasma frequency is 0.27 eV for the majority spin and 0.79 eV for the minority spin, which add in squares. In these sums the two spins have 0.02 and 0.14 states per eV and atom, with root-mean-square velocities of 2.24 and 2.40 × 10⁵ m/s. With one relaxation time, the current's spin polarisation is 79%, in favour of the minority spin.", "In this method it has few carriers, whose number rests on a slight overlap of the bands, so these figures are only rough.", "The remaining notes are on the crystal's structure and ground state.", "The magnetic order is undecided, since the lowest states are too close to rank with confidence.", "The ground state's bands, in r²SCAN+rVV10, touch or overlap only slightly, and that functional can close a real gap."]}, "run_times": {"this_property": ["r²SCAN+rVV10 single point with band energies, 7 runs (12 atoms, 256 k-points, spin-polarised): from 24 s (bands at 65 k-points) to 99 s (bands at 320 k-points) on 16 vCPUs (AMD EPYC), summing to 6.9 min.", "BoltzTraP2, band interpolation and Boltzmann transport, 4 runs (12 atoms): from 4 s (14 bands, 30 irreducible k-points) to 5 s (14 bands, 335 irreducible k-points) on 4 vCPUs (AMD EPYC), summing to 17 s.", "Together these used 1.9 vCPU-hours."]}}